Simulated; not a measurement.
{"formula": "AmTaF7", "space_group": "P2_1/m", "property": "magnetic ordering temperature, exchange couplings and magnons", "method": {"name": "r²SCAN fit to collinear orders' energies, with a classical Monte Carlo", "program": "The DFT code and UppASD 6.0.2", "known_error": "Our tests had too few crystals with such spins to give its error."}, "notes": ["The couplings are from the energies of collinear orders, with the relaxed crystal held. 21 runs were made, in cells of up to 36 atoms. The k-meshes have 36 to 72 points.", "The Curie–Weiss temperature is much rougher than an ordering temperature, and can have the wrong sign where couplings compete.", "With the same couplings, quantum spins S would have mean-field and Curie–Weiss temperatures (S + 1)/S times as large as these classical ones.", "The remaining notes are on the crystal's structure and ground state.", "Nearly all the compounds of Am from which the hull is built are copies of like elements' compounds, so a missing competing phase is likelier than usual.", "A partly filled 5f shell has several states in r²SCAN, and a calculation can end in one that is up to 0.1 eV per atom above the lowest, with another gap and another ranking of the magnetic orders. In our tests against measurement, r²SCAN bound trivalent americium too weakly, by about 0.8 eV for each Am atom, and tetravalent by 0.4. So it can make americium divalent where it really isn't.", "The ground state's moments on americium are the spins alone, without the orbital moments that spin–orbit coupling brings. In trivalent americium, the usual kind, the orbital moment cancels the spin, so americium may really have no moment.", "r²SCAN puts the filled 5f levels of americium too high and the empty ones too low, so the real gap may be much wider than r²SCAN's, as it was by 1.5 to 2 eV in our tests of three dioxides.", "The ground state's two gaps alone don't show whether spin–orbit coupling has inverted the bands.", "With spin–orbit coupling a gap in r²SCAN is usually too narrow, unless the bands are inverted, so it needn't be nearer the real one than the gap without.", "r²SCAN can choose the wrong magnetic order, or give one to a crystal that really has none."], "values": {"curie_temperature_K": null}, "structure": {"cell": {"a": 4.884, "b": 7.237, "c": 6.714, "beta": 93.95}, "sites": [["Am", "2e", 0.0304, 0.25, 0.3149], ["Ta", "2e", 0.4651, 0.25, 0.7815], ["F", "2e", 0.165, 0.25, 0.9552], ["F", "2e", 0.5864, 0.25, 0.5033], ["F", "2e", 0.6472, 0.25, 0.053], ["F", "4f", 0.1921, 0.0754, 0.64], ["F", "4f", 0.3228, 0.5253, 0.2157]], "relaxed_in": "r²SCAN", "starting_structure": "a guess, made by putting other elements into another crystal's structure, with its cell estimated from like compounds, by learned potentials and a fit to DFT's volumes"}, "ground_state": {"method": "r²SCAN", "program": "dft", "energy_above_hull_meV_per_atom": 0, "magnetic_order": "ferromagnetic"}, "notes_on_the_results": {"notes": ["Because of the f moments of Am, none of the figures below is given as a value.", "They are fitted to E = −Σ J e·e over pairs of unit vectors, so a positive J favours parallel spins. There are 9 couplings, out to 8.7 Å, which take in those of longer bonds. The fit has no separate term for 3 bonds within that reach, the shortest at 6.92 Å, so their couplings are either missing or taken in by others. The fit misses the energies by 0.12 meV per spin, where those energies span 9.0 meV per spin. So large a misfit could hide weak couplings that matter, so the results are rough. The spins are Am 7.0 μB, by the orders' net moments. Spin–orbit coupling is left out, and the functional describes the f moments of Am badly, so what follows may be far from the truth.", "The chief couplings in meV, each with the first atom's number of such neighbours: Am–Am +0.72 (2 at 4.41 Å), +1.55 (2 at 4.88 Å), +1.04 (2 at 5.56 Å), +0.67 (2 at 6.22 Å), +0.66 (2 at 6.71 Å), +0.19 (2 at 7.24 Å), +1.14 (2 at 7.39 Å), +0.49 (2 at 8.03 Å), +0.18 (4 at 8.73 Å).", "All of one atom's couplings add up to: Am +13.7 meV.", "In the model this order is stable against every small turn, so no spiral, canting or other order lies lower.", "In a classical Monte Carlo (UppASD) it orders at 43 K, against 53 K in mean field. The Curie–Weiss temperature is +53 K for these classical spins.", "Magnons, by UppASD's linear spin-wave theory without anisotropy: their band is 5.4 meV wide, and the stiffness D of ħω = Dq² is 23 meV Å², the geometric mean of three principal values that run from 21 to 27. That is an exchange stiffness A of 0.54 pJ/m."]}, "run_times": {"this_property": ["r²SCAN single point, 21 runs (spin-polarised): from 17 s (36 atoms, 40 k-points) to 90 s (36 atoms, 36 k-points) on 16 vCPUs, summing to 19 min.", "UppASD, classical Heisenberg Monte Carlo temperature scan with the model's ground state and spin waves (2 spins and 20 couplings per cell, supercells of some thousands of spins): 14 s on 16 vCPUs (Intel Xeon).", "Together these used 5.0 vCPU-hours."]}}